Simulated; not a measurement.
{"material": "amorphous B₀.₈Y₀.₂O₁.₅ on 4H-SiC", "family": "amorphous insulators on GaN and silicon carbide", "design": {"channel": "4H-SiC", "host": "B", "guest": "Y", "share": 0.2, "nitrogen": 0}, "what": "one cell of amorphous B₀.₈Y₀.₂O₁.₅", "formula": "Y10B40O75", "method": "Quenched from the melt with the learned potential PET-MAD, which also gave the vibrations, and relaxed with its cell in r²SCAN (our DFT code). The gap with vibrations is from one snapshot, so its difference from the gap at rest is noisy. A gap is at Γ. It passes over one filled level for every 20 anions, and up to as many empty ones that are spread over fewer than ten atoms. The optical permittivity is from r²SCAN in VASP.", "check_against_measurements": {"summary": "Barriers for holes were compared with 18 photoemission values from three groups, mostly of simple oxides on GaN. A change of insulator within one group's values was 0.63 eV off, against 1.03 eV for predicting no change, but among the metal oxides alone it was hardly better than predicting no change. Barriers for electrons failed the same check (1.6 eV off, no better than no change), and oxynitrides, the interface's own dipole and the other properties are unchecked.", "properties": {"barrier for holes": {"bar": "missed, with an error in a change of 0.63 eV, where 0.5 was allowed and predicting no change gives 1.03", "least_change_taken_as_resolved": "0.65 eV"}}, "failed": {"barrier for electrons": "an error in a change of 1.63 eV, against a bar of 0.50 and 1.60 for predicting no change"}}, "known_limit": "Against 12 measured cases on GaN and SiC, ten of this method's conduction edges were within about 0.8 eV, as often high as low. MgO's was about 3 eV too low, and that of an oxide of Al and Ti 1.5 eV too high. So a change in the barrier for electrons between insulators was no better than predicting none.", "caveats": ["By our own rule, a cell is partly crystallised if its cations' strongest Bragg peak is over half a perfect crystal's. Glassy ones have 0.15 to 0.4 of it, and some lie between.", "The hybrid's gaps of these glasses can miss those of real films by about 2 eV either way. Silica's is 9.9 eV against a measured 8.9 (Afanas'ev and Stesmans, 2000), and MgO's barriers on GaN are 2.3 eV for holes and 0.1 for electrons, against a measured 1.2 and 2.8 (Supardan and colleagues, 2019)."], "quench_ps": 15.0, "partly_crystallised": false, "density_g_cm3": 2.603, "optical_permittivity_zz": 2.516, "gap_ev": {"r2scan": 5.418, "hse06": 6.467, "dielectric_dependent_pbe0": 8.675, "dielectric_dependent_pbe0_with_vibrations": 8.687}, "cations": {"B": {"anions_around": 3.1, "median_bond_angstrom": 1.375}, "Y": {"anions_around": 6.9, "median_bond_angstrom": 2.342}}, "largest_force_left_ev_angstrom": 0.736, "structure_from_learned_potential": {"lattice_angstrom": [[11.809, 0.0, 0.0], [0.0, 11.809, 0.0], [0.0, 0.0, 11.809]], "sites_fractional": [["B", 0.493, 0.3962, 0.7182], ["O", 0.1089, 0.5221, 0.1229], ["O", 0.5872, 0.5603, 0.124], ["O", 0.5712, 0.1237, 0.6443], ["B", 0.0243, 0.9802, 0.5102], ["B", 0.8422, 0.7531, 0.3488], ["O", 0.7355, 0.7374, 0.3228], ["Y", 0.5403, 0.0883, 0.2101], ["B", 0.2463, 0.6707, 0.8595], ["B", 0.2089, 0.0445, 0.5723], ["B", 0.4008, 0.2487, 0.0276], ["O", 0.8647, 0.4475, 0.4645], ["O", 0.5087, 0.7236, 0.686], ["O", 0.8644, 0.1952, 0.3522], ["O", 0.1876, 0.2427, 0.8095], ["B", 0.0792, 0.205, 0.8022], ["B", 0.6551, 0.0489, 0.9412], ["O", 0.9027, 0.8128, 0.9387], ["B", 0.6579, 0.7723, 0.2373], ["B", 0.8252, 0.8357, 0.858], ["O", 0.3273, 0.2829, 0.9425], ["B", 0.8876, 0.104, 0.4172], ["O", 0.6223, 0.2483, 0.1638], ["O", 0.661, 0.9959, 0.8372], ["O", 0.9748, 0.8774, 0.5054], ["O", 0.8483, 0.6138, 0.8096], ["O", 0.7119, 0.8111, 0.8841], ["Y", 0.3987, 0.9546, 0.9917], ["O", 0.3958, 0.539, 0.1712], ["O", 0.1562, 0.9499, 0.3291], ["Y", 0.771, 0.6701, 0.0129], ["O", 0.255, 0.0652, 0.4664], ["O", 0.2403, 0.119, 0.2725], ["B", 0.1443, 0.6435, 0.4546], ["O", 0.8013, 0.0424, 0.4623], ["O", 0.6926, 0.781, 0.1315], ["O", 0.8943, 0.7062, 0.445], ["O", 0.6336, 0.5795, 0.911], ["O", 0.2323, 0.8582, 0.0638], ["B", 0.0843, 0.2323, 0.1402], ["B", 0.9893, 0.7877, 0.4217], ["O", 0.1756, 0.2903, 0.1911], ["O", 0.533, 0.5096, 0.3146], ["Y", 0.0472, 0.887, 0.8326], ["B", 0.9151, 0.2252, 0.6744], ["B", 0.5096, 0.5405, 0.2043], ["Y", 0.4643, 0.531, 0.9873], ["B", 0.2776, 0.0304, 0.7693], ["B", 0.4154, 0.2706, 0.3865], ["B", 0.1747, 0.7672, 0.0285], ["O", 0.8796, 0.4996, 0.6532], ["O", 0.4768, 0.3366, 0.0534], ["O", 0.3344, 0.6366, 0.9198], ["O", 0.5037, 0.8581, 0.8419], ["O", 0.6138, 0.4236, 0.471], ["O", 0.2274, 0.9406, 0.812], ["B", 0.868, 0.4135, 0.5738], ["O", 0.631, 0.9639, 0.4951], ["O", 0.9884, 0.2118, 0.198], ["B", 0.6311, 0.501, 0.8307], ["B", 0.6209, 0.7452, 0.6621], ["O", 0.5762, 0.0233, 0.017], ["O", 0.9257, 0.612, 0.0929], ["O", 0.5503, 0.7871, 0.2816], ["O", 0.6554, 0.2289, 0.7929], ["B", 0.6831, 0.2348, 0.9062], ["B", 0.628, 0.4685, 0.3647], ["O", 0.6572, 0.3257, 0.9738], ["B", 0.0587, 0.095, 0.9805], ["B", 0.8319, 0.4278, 0.3562], ["O", 0.2778, 0.0748, 0.6593], ["O", 0.0096, 0.264, 0.734], ["O", 0.863, 0.874, 0.7526], ["O", 0.4356, 0.9394, 0.3521], ["Y", 0.8809, 0.7075, 0.6392], ["O", 0.3311, 0.1041, 0.8499], ["Y", 0.7325, 0.0203, 0.6533], ["O", 0.679, 0.0158, 0.3012], ["B", 0.5935, 0.3025, 0.0724], ["B", 0.5089, 0.41, 0.5183], ["O", 0.4693, 0.1729, 0.3786], ["Y", 0.0687, 0.8893, 0.1846], ["Y", 0.236, 0.4816, 0.2414], ["O", 0.398, 0.147, 0.0768], ["O", 0.4912, 0.4571, 0.6225], ["B", 0.2818, 0.2097, 0.8674], ["O", 0.1429, 0.6261, 0.5704], ["B", 0.0365, 0.6073, 0.1045], ["B", 0.9213, 0.2631, 0.2785], ["O", 0.1929, 0.5671, 0.3872], ["B", 0.8149, 0.5234, 0.7519], ["O", 0.0996, 0.1905, 0.0352], ["B", 0.1442, 0.6784, 0.6742], ["O", 0.7018, 0.6835, 0.6174], ["O", 0.0955, 0.7396, 0.407], ["O", 0.9311, 0.823, 0.3069], ["O", 0.046, 0.1069, 0.8628], ["B", 0.5658, 0.2087, 0.7187], ["O", 0.8641, 0.302, 0.6012], ["O", 0.7319, 0.465, 0.314], ["B", 0.4679, 0.829, 0.7247], ["O", 0.328, 0.3026, 0.3072], ["O", 0.1615, 0.7361, 0.9152], ["O", 0.0412, 0.9941, 0.0272], ["O", 0.7181, 0.4603, 0.7662], ["B", 0.4752, 0.875, 0.2655], ["O", 0.996, 0.0743, 0.4464], ["O", 0.4741, 0.2817, 0.7182], ["O", 0.7283, 0.1404, 0.9557], ["B", 0.2519, 0.2307, 0.2584], ["O", 0.06, 0.7509, 0.7045], ["O", 0.2298, 0.6471, 0.7472], ["B", 0.627, 0.8772, 0.8223], ["O", 0.9065, 0.376, 0.2813], ["O", 0.451, 0.9142, 0.1581], ["O", 0.5222, 0.4511, 0.8169], ["O", 0.1068, 0.9969, 0.5921], ["B", 0.2172, 0.0389, 0.3552], ["O", 0.0982, 0.7207, 0.1056], ["Y", 0.4562, 0.0172, 0.5179], ["B", 0.6975, 0.005, 0.4106], ["O", 0.4142, 0.9027, 0.6602], ["O", 0.6469, 0.858, 0.7006], ["O", 0.4242, 0.3505, 0.4693], ["O", 0.8811, 0.1192, 0.6808]]}, "structure_after_r2scan": {"lattice_angstrom": [[11.677, 0.016, -0.241], [0.016, 12.253, 0.386], [-0.241, 0.386, 11.258]], "sites_fractional": [["B", 0.51, 0.3959, 0.7333], ["O", 0.1046, 0.5286, 0.1291], ["O", 0.5626, 0.5606, 0.1471], ["O", 0.5575, 0.1366, 0.6622], ["B", 0.0697, 0.9538, 0.4827], ["B", 0.8496, 0.7722, 0.2878], ["O", 0.755, 0.7558, 0.2199], ["Y", 0.5245, 0.0797, 0.2186], ["B", 0.2642, 0.6948, 0.8553], ["B", 0.2169, 0.0346, 0.6038], ["B", 0.3831, 0.2835, 0.0576], ["O", 0.857, 0.4818, 0.4403], ["O", 0.5185, 0.7444, 0.6585], ["O", 0.8685, 0.1755, 0.3647], ["O", 0.1642, 0.2592, 0.8283], ["B", 0.0613, 0.2111, 0.8121], ["B", 0.6313, 0.041, 0.9473], ["O", 0.9039, 0.8236, 0.9246], ["B", 0.6354, 0.776, 0.1955], ["B", 0.8298, 0.8486, 0.8313], ["O", 0.3048, 0.3056, 0.9658], ["B", 0.905, 0.0763, 0.4174], ["O", 0.6133, 0.2292, 0.1681], ["O", 0.6562, 0.996, 0.8416], ["O", 0.0024, 0.8569, 0.4826], ["O", 0.8464, 0.6428, 0.7965], ["O", 0.7157, 0.8164, 0.8461], ["Y", 0.4284, 0.8616, 0.0072], ["O", 0.3732, 0.5031, 0.1698], ["O", 0.1629, 0.9471, 0.3843], ["Y", 0.7777, 0.6896, 0.0014], ["O", 0.2648, 0.0739, 0.496], ["O", 0.2398, 0.1007, 0.2788], ["B", 0.1455, 0.6475, 0.4388], ["O", 0.8261, 0.9982, 0.4466], ["O", 0.6023, 0.7818, 0.0788], ["O", 0.8864, 0.7212, 0.3976], ["O", 0.6425, 0.5843, 0.9244], ["O", 0.257, 0.8037, 0.0927], ["B", 0.0749, 0.2163, 0.1438], ["B", 0.9923, 0.7883, 0.3858], ["O", 0.1644, 0.2741, 0.1922], ["O", 0.5157, 0.4475, 0.3189], ["Y", 0.0634, 0.8925, 0.8255], ["B", 0.9067, 0.2569, 0.6601], ["B", 0.4864, 0.5079, 0.2149], ["Y", 0.4631, 0.5386, 0.9896], ["B", 0.2759, 0.0428, 0.8225], ["B", 0.4002, 0.2475, 0.4032], ["B", 0.1769, 0.7435, 0.0385], ["O", 0.872, 0.5382, 0.6347], ["O", 0.4842, 0.3417, 0.0451], ["O", 0.3659, 0.6817, 0.9166], ["O", 0.5089, 0.8537, 0.8255], ["O", 0.6188, 0.3559, 0.4717], ["O", 0.2596, 0.9408, 0.8672], ["B", 0.8625, 0.4526, 0.559], ["O", 0.6444, 0.0481, 0.4852], ["O", 0.9714, 0.2083, 0.191], ["B", 0.6372, 0.5188, 0.8344], ["B", 0.6211, 0.7888, 0.6257], ["O", 0.5395, 0.0182, 0.0107], ["O", 0.9143, 0.6072, 0.0966], ["O", 0.5682, 0.7854, 0.2902], ["O", 0.6853, 0.2209, 0.7931], ["B", 0.6917, 0.2213, 0.9178], ["B", 0.6208, 0.408, 0.3609], ["O", 0.6668, 0.3123, 0.9753], ["B", 0.0687, 0.0746, 0.9823], ["B", 0.8291, 0.4154, 0.3497], ["O", 0.2611, 0.0787, 0.7028], ["O", 0.9807, 0.2763, 0.7554], ["O", 0.8691, 0.899, 0.7275], ["O", 0.4634, 0.9166, 0.3923], ["Y", 0.8871, 0.737, 0.6053], ["O", 0.3063, 0.1259, 0.8976], ["Y", 0.7432, 0.0535, 0.6548], ["O", 0.681, 0.0031, 0.2863], ["B", 0.5955, 0.2918, 0.0721], ["B", 0.5167, 0.3635, 0.5275], ["O", 0.4569, 0.1567, 0.3826], ["Y", 0.1218, 0.8748, 0.2011], ["Y", 0.2161, 0.4537, 0.2606], ["O", 0.3613, 0.2096, 0.1499], ["O", 0.5157, 0.4319, 0.6193], ["B", 0.2585, 0.2273, 0.8968], ["O", 0.1306, 0.6561, 0.5595], ["B", 0.0275, 0.6094, 0.1092], ["B", 0.9171, 0.2473, 0.2857], ["O", 0.1942, 0.5621, 0.3955], ["B", 0.8145, 0.5556, 0.7406], ["O", 0.097, 0.1615, 0.0465], ["B", 0.146, 0.6972, 0.6691], ["O", 0.7084, 0.746, 0.5761], ["O", 0.0967, 0.7325, 0.3606], ["O", 0.9436, 0.8414, 0.2652], ["O", 0.0435, 0.1012, 0.8595], ["B", 0.5745, 0.2132, 0.7376], ["O", 0.8594, 0.3458, 0.5949], ["O", 0.7198, 0.4157, 0.3022], ["B", 0.4586, 0.8284, 0.7093], ["O", 0.3067, 0.2833, 0.3316], ["O", 0.1695, 0.7276, 0.9177], ["O", 0.0726, 0.9696, 0.0234], ["O", 0.7217, 0.489, 0.7636], ["B", 0.4854, 0.8673, 0.2932], ["O", 0.0171, 0.0565, 0.4423], ["O", 0.494, 0.2884, 0.7683], ["O", 0.7072, 0.1231, 0.9794], ["B", 0.2685, 0.2131, 0.2384], ["O", 0.0599, 0.7558, 0.7107], ["O", 0.2463, 0.6752, 0.7379], ["B", 0.6236, 0.8902, 0.8008], ["O", 0.9123, 0.3568, 0.2992], ["O", 0.4356, 0.9129, 0.188], ["O", 0.5271, 0.4724, 0.8175], ["O", 0.1256, 0.966, 0.6023], ["B", 0.2232, 0.0439, 0.3837], ["O", 0.0807, 0.7199, 0.1014], ["Y", 0.4669, 0.0215, 0.5362], ["B", 0.7115, 0.0161, 0.399], ["O", 0.3827, 0.8937, 0.6524], ["O", 0.629, 0.9003, 0.6664], ["O", 0.4207, 0.3089, 0.5001], ["O", 0.885, 0.1559, 0.6308]]}, "run_times": ["r²SCAN and HSE06 on the channel's crystal in our DFT code (8 atoms): 8 s on 16 vCPUs (Intel Xeon).", "melt, quench and vibrations of the glass with PET-MAD, 6 runs (125 atoms): 1,165 to 4,901 s each on 4 vCPUs (AMD EPYC, Intel Xeon).", "r²SCAN relaxation of the glass in our DFT code, 6 runs (125 atoms): 415 to 744 s each on 16 vCPUs (AMD EPYC, Intel Xeon).", "levels of the glass in our DFT code, once with HSE06 and twice with dielectric-dependent PBE0, 6 runs (125 atoms): 225 to 675 s each on 16 vCPUs (AMD EPYC, Intel Xeon).", "melt and quench of the insulator on the channel with PET-MAD, 10 runs (295 atoms): 1,354 to 3,001 s each on 16 vCPUs (AMD EPYC, Intel Xeon).", "r²SCAN relaxation of the stack in our DFT code, 10 runs (391 atoms): 212 to 540 s each on 16 vCPUs (Intel Xeon)."]}